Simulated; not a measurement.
{"formula": "Cs2HgBr4", "space_group": "Pnma", "property": "spin–orbit splittings at the band edges", "method": {"name": "r²SCAN with spin–orbit coupling", "program": "dft", "known_error": "In our tests on 11 semiconductors with no atom heavier than tellurium, r²SCAN's split-off energies were typically 5% under the measured ones (in Carrier and Wei, arXiv:cond-mat/0403409), while its gaps are usually too narrow, and its spin splittings have had only one test against measurement (Sakano et al., arXiv:1205.3005)."}, "notes": ["The bands, and so the gap, were made self-consistent with spin–orbit coupling, with no atom moved.", "The crystal has an inversion, which with time reversal keeps every level twofold, so no band's spins are split.", "The remaining notes are on the crystal's structure and ground state.", "The gap of a halide in r²SCAN+rVV10 is typically 25 to 35% too narrow, by our tests."], "values": {"r²SCAN_gap_without_the_coupling_eV": 2.83, "r²SCAN_gap_with_the_coupling_eV": 2.75, "valence_top_at": "Γ", "conduction_bottom_at": "Γ", "valence_spin_splitting_meV": 0, "valence_spin_splitting_coefficient_α_eV_Å": 0, "conduction_spin_splitting_meV": 0, "conduction_spin_splitting_coefficient_α_eV_Å": 0}, "structure": {"cell": {"a": 10.275, "b": 7.819, "c": 13.662}, "sites": [["Cs", "4c", 0.0195, 0.25, 0.1653], ["Cs", "4c", 0.3864, 0.25, 0.9122], ["Hg", "4c", 0.2827, 0.25, 0.5775], ["Br", "4c", 0.0334, 0.25, 0.8977], ["Br", "4c", 0.1776, 0.25, 0.4005], ["Br", "8d", 0.1714, 0.52, 0.6552]], "relaxed_in": "r²SCAN+rVV10", "starting_structure": "a measured one from the Crystallography Open Database"}, "ground_state": {"method": "r²SCAN+rVV10", "program": "dft", "energy_above_hull_meV_per_atom": 5, "magnetic_order": "none"}, "notes_on_the_results": {"notes": ["Without the coupling, neither edge is a threefold level that lies clear of the other bands, so no split-off energy is given."]}, "run_times": {"this_property": ["r²SCAN single point (28 atoms, 12 k-points): 44 s on 4 vCPUs (Intel Xeon).", "r²SCAN single point (28 atoms, 36 k-points): 10 s on 16 vCPUs (AMD EPYC).", "r²SCAN single point with band energies, 2 runs (28 atoms, 12 k-points): 12 s (bands at 4 k-points) and 43 s (bands at 28 k-points) on 16 vCPUs.", "r²SCAN+SOC single point with band energies (28 atoms, 12 k-points, with a search for the band edges over many further k-points): 40 s on 16 vCPUs (Intel Xeon).", "Together these used 31 vCPU-minutes."]}}